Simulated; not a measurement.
{"material": "amorphous Ca₀.₇Al₀.₃O₁.₁₅ on 4H-SiC", "family": "amorphous insulators on GaN and silicon carbide", "design": {"channel": "4H-SiC", "host": "Ca", "guest": "Al", "share": 0.3, "nitrogen": 0}, "what": "one cell of amorphous Ca₀.₇Al₀.₃O₁.₁₅", "formula": "Al16Ca38O62", "method": "Quenched from the melt with the learned potential PET-MAD, which also gave the vibrations, and relaxed with its cell in r²SCAN (our DFT code). The gap with vibrations is from one snapshot, so its difference from the gap at rest is noisy. A gap is at Γ. It passes over one filled level for every 20 anions, and up to as many empty ones that are spread over fewer than ten atoms. Our DFT code is version 0.2.0, and VASP is version 6.6.1, in our patched build r10. PET-MAD gives forces in two ways, as the gradient of its energy and by a quicker direct prediction, which needn't agree with it. This cell was quenched with the gradient, and the glasses in the method's own check against measurements with the direct forces. The optical permittivity is from r²SCAN in VASP.", "check_against_measurements": {"summary": "Barriers for holes were compared with 18 photoemission values from three groups, mostly of simple oxides on GaN. A change of insulator within one group's values was 0.63 eV off, against 1.03 eV for predicting no change, but among the metal oxides alone it was hardly better than predicting no change. Barriers for electrons failed the same check (1.6 eV off, no better than no change), and oxynitrides, the interface's own dipole and the other properties are unchecked.", "properties": {"barrier for holes": {"bar": "missed, with an error in a change of 0.63 eV, where 0.5 was allowed and predicting no change gives 1.03", "least_change_taken_as_resolved": "0.65 eV"}}, "failed": {"barrier for electrons": "an error in a change of 1.63 eV, against a bar of 0.50 and 1.60 for predicting no change"}}, "known_limit": "Against 12 measured cases on GaN and SiC, ten of this method's conduction edges were within about 0.8 eV, as often high as low. MgO's was about 3 eV too low, and that of an oxide of Al and Ti 1.5 eV too high. So a change in the barrier for electrons between insulators was no better than predicting none.", "caveats": ["By our own rule, a cell is partly crystallised if its cations' strongest Bragg peak is over half a perfect crystal's. Glassy ones have 0.15 to 0.4 of it, and some lie between.", "The hybrid's gaps of these glasses can miss those of real films by about 2 eV either way. Silica's is 9.9 eV against a measured 8.9 (Afanas'ev and Stesmans, 2000), and MgO's barriers on GaN are 2.3 eV for holes and 0.1 for electrons, against a measured 1.2 and 2.8 (Supardan and colleagues, 2019)."], "quench_ps": 13.8, "partly_crystallised": false, "density_g_cm3": 2.933, "optical_permittivity_zz": 3.037, "gap_ev": {"r2scan": 3.796, "hse06": 4.781, "dielectric_dependent_pbe0": 6.229, "dielectric_dependent_pbe0_with_vibrations": 5.904}, "cations": {"Al": {"anions_around": 4.188, "median_bond_angstrom": 1.772}, "Ca": {"anions_around": 5.526, "median_bond_angstrom": 2.362}}, "largest_force_left_ev_angstrom": 0.037, "structure_from_learned_potential": {"lattice_angstrom": [[11.851, 0.0, 0.0], [0.0, 11.851, 0.0], [0.0, 0.0, 11.851]], "sites_fractional": [["O", 0.2158, 0.2972, 0.3622], ["Al", 0.0243, 0.9728, 0.6381], ["O", 0.2649, 0.067, 0.991], ["O", 0.8239, 0.2108, 0.8838], ["Ca", 0.155, 0.6705, 0.6471], ["O", 0.9242, 0.0525, 0.0232], ["Ca", 0.089, 0.4274, 0.4651], ["Ca", 0.1163, 0.7062, 0.3261], ["Ca", 0.7836, 0.7422, 0.7784], ["Ca", 0.1645, 0.9242, 0.1072], ["O", 0.4513, 0.8704, 0.3987], ["Ca", 0.221, 0.4858, 0.1753], ["O", 0.1956, 0.2903, 0.6376], ["Ca", 0.7715, 0.4016, 0.1203], ["O", 0.557, 0.0191, 0.55], ["Ca", 0.9836, 0.2729, 0.2697], ["Al", 0.0226, 0.8198, 0.8136], ["Ca", 0.7377, 0.7655, 0.2616], ["O", 0.3577, 0.8764, 0.1054], ["Ca", 0.544, 0.1986, 0.16], ["O", 0.994, 0.2622, 0.4723], ["O", 0.6941, 0.9084, 0.3857], ["Ca", 0.332, 0.2662, 0.0234], ["Ca", 0.4195, 0.2646, 0.3789], ["O", 0.0065, 0.5582, 0.586], ["Ca", 0.4898, 0.5224, 0.2203], ["O", 0.71, 0.4154, 0.9484], ["O", 0.1006, 0.9848, 0.5073], ["Ca", 0.2708, 0.8913, 0.4993], ["O", 0.1789, 0.294, 0.8983], ["Ca", 0.0539, 0.2639, 0.7553], ["Ca", 0.0412, 0.9729, 0.3243], ["O", 0.3594, 0.1965, 0.2048], ["O", 0.1623, 0.585, 0.0233], ["O", 0.8243, 0.5658, 0.7166], ["O", 0.5799, 0.5527, 0.7374], ["O", 0.7251, 0.7586, 0.5935], ["Al", 0.7991, 0.3566, 0.8476], ["Ca", 0.3982, 0.7655, 0.2546], ["O", 0.2696, 0.4908, 0.5351], ["Ca", 0.8379, 0.6248, 0.5202], ["Ca", 0.5251, 0.4431, 0.9], ["Ca", 0.8664, 0.031, 0.8149], ["O", 0.0016, 0.6707, 0.8086], ["Al", 0.8481, 0.1798, 0.0286], ["Al", 0.388, 0.9819, 0.0003], ["Ca", 0.7083, 0.3663, 0.4016], ["O", 0.7146, 0.3507, 0.7248], ["O", 0.6797, 0.0395, 0.7603], ["Ca", 0.1663, 0.1677, 0.5003], ["O", 0.3052, 0.6027, 0.2892], ["Al", 0.5087, 0.6787, 0.7866], ["O", 0.2102, 0.8712, 0.2962], ["O", 0.7224, 0.1843, 0.1024], ["Ca", 0.66, 0.1891, 0.6338], ["Al", 0.2408, 0.4267, 0.6659], ["O", 0.0696, 0.519, 0.2967], ["O", 0.1413, 0.0988, 0.2195], ["O", 0.9021, 0.0614, 0.5855], ["O", 0.477, 0.2464, 0.5703], ["Al", 0.4317, 0.1021, 0.5648], ["Al", 0.7037, 0.4928, 0.6803], ["O", 0.1576, 0.3108, 0.1323], ["Al", 0.5608, 0.9706, 0.407], ["Ca", 0.591, 0.8341, 0.0349], ["O", 0.5221, 0.0323, 0.0313], ["O", 0.2308, 0.7076, 0.4794], ["O", 0.8847, 0.6627, 0.333], ["O", 0.4543, 0.7542, 0.6702], ["Ca", 0.0059, 0.6919, 0.0166], ["O", 0.4648, 0.5788, 0.4438], ["Ca", 0.0351, 0.4249, 0.9996], ["O", 0.5693, 0.7017, 0.1857], ["Ca", 0.3533, 0.0137, 0.2726], ["Al", 0.2182, 0.2248, 0.2353], ["O", 0.6079, 0.7703, 0.8547], ["Ca", 0.5555, 0.728, 0.5182], ["Ca", 0.6231, 0.1443, 0.9139], ["O", 0.9191, 0.88, 0.7091], ["O", 0.9398, 0.4114, 0.825], ["Ca", 0.5159, 0.9228, 0.7444], ["O", 0.7569, 0.8981, 0.1241], ["Al", 0.8884, 0.1574, 0.4721], ["Al", 0.3192, 0.595, 0.439], ["O", 0.3642, 0.0555, 0.6866], ["Al", 0.9276, 0.5413, 0.2576], ["O", 0.4098, 0.6223, 0.8816], ["Al", 0.8902, 0.9091, 0.0595], ["O", 0.9128, 0.5452, 0.1083], ["O", 0.0572, 0.0703, 0.7561], ["O", 0.5458, 0.0771, 0.305], ["O", 0.8527, 0.4171, 0.2949], ["Ca", 0.2957, 0.7447, 0.9606], ["O", 0.6822, 0.4945, 0.5348], ["O", 0.1425, 0.5008, 0.7489], ["Ca", 0.226, 0.9759, 0.8062], ["O", 0.3858, 0.8964, 0.8809], ["O", 0.3668, 0.4195, 0.7415], ["O", 0.3399, 0.0894, 0.4495], ["O", 0.9347, 0.2844, 0.0799], ["Ca", 0.74, 0.0506, 0.2558], ["O", 0.7472, 0.1995, 0.473], ["O", 0.4768, 0.2555, 0.9027], ["Al", 0.9756, 0.5383, 0.7367], ["O", 0.1279, 0.8403, 0.927], ["O", 0.3897, 0.4438, 0.0673], ["Ca", 0.3478, 0.2329, 0.7648], ["O", 0.9934, 0.8515, 0.1525], ["Ca", 0.0988, 0.1623, 0.0183], ["O", 0.8975, 0.8415, 0.9254], ["Ca", 0.2728, 0.4909, 0.8997], ["O", 0.9053, 0.1028, 0.3311], ["Ca", 0.4824, 0.4561, 0.5912], ["Ca", 0.7555, 0.938, 0.5741], ["O", 0.567, 0.357, 0.2736], ["O", 0.1264, 0.8545, 0.6958]]}, "structure_after_r2scan": {"lattice_angstrom": [[11.831, -0.082, 0.137], [-0.082, 11.867, -0.073], [0.137, -0.073, 11.884]], "sites_fractional": [["O", 0.2153, 0.2958, 0.3647], ["Al", 0.0241, 0.9733, 0.6371], ["O", 0.2637, 0.0667, 0.9948], ["O", 0.824, 0.2112, 0.8842], ["Ca", 0.1563, 0.6715, 0.6496], ["O", 0.922, 0.0543, 0.0201], ["Ca", 0.0909, 0.4257, 0.4654], ["Ca", 0.1178, 0.7002, 0.3318], ["Ca", 0.7835, 0.7437, 0.777], ["Ca", 0.1648, 0.9232, 0.1085], ["O", 0.4471, 0.8701, 0.3968], ["Ca", 0.2223, 0.4852, 0.1729], ["O", 0.195, 0.2914, 0.6361], ["Ca", 0.7717, 0.4001, 0.1228], ["O", 0.5556, 0.0166, 0.5469], ["Ca", 0.9818, 0.273, 0.2704], ["Al", 0.022, 0.8217, 0.8128], ["Ca", 0.7428, 0.7629, 0.2556], ["O", 0.3599, 0.8768, 0.1029], ["Ca", 0.5451, 0.1976, 0.1665], ["O", 0.9928, 0.2619, 0.4703], ["O", 0.6925, 0.9019, 0.384], ["Ca", 0.3338, 0.2628, 0.0226], ["Ca", 0.4107, 0.2708, 0.3849], ["O", 0.0094, 0.5579, 0.5857], ["Ca", 0.4904, 0.5224, 0.2231], ["O", 0.7088, 0.4102, 0.9532], ["O", 0.0978, 0.9824, 0.5042], ["Ca", 0.2665, 0.8928, 0.4972], ["O", 0.1796, 0.2956, 0.9011], ["Ca", 0.0561, 0.265, 0.7599], ["Ca", 0.0371, 0.9694, 0.3234], ["O", 0.36, 0.1961, 0.2076], ["O", 0.1628, 0.5862, 0.0241], ["O", 0.8262, 0.5658, 0.7172], ["O", 0.5837, 0.5502, 0.7441], ["O", 0.726, 0.7585, 0.594], ["Al", 0.7992, 0.3559, 0.8492], ["Ca", 0.3958, 0.7651, 0.2515], ["O", 0.2725, 0.4908, 0.5337], ["Ca", 0.8401, 0.6241, 0.5221], ["Ca", 0.5271, 0.445, 0.9056], ["Ca", 0.8636, 0.0327, 0.8113], ["O", 0.0042, 0.6716, 0.807], ["Al", 0.8478, 0.1811, 0.0276], ["Al", 0.3876, 0.9839, 0.9992], ["Ca", 0.7051, 0.3636, 0.4042], ["O", 0.7173, 0.3494, 0.7272], ["O", 0.677, 0.0408, 0.7592], ["Ca", 0.1615, 0.1667, 0.5008], ["O", 0.3068, 0.599, 0.2911], ["Al", 0.5125, 0.6774, 0.7886], ["O", 0.2076, 0.8666, 0.2942], ["O", 0.7232, 0.1851, 0.1056], ["Ca", 0.6568, 0.1893, 0.6353], ["Al", 0.2406, 0.4282, 0.6643], ["O", 0.0688, 0.5139, 0.296], ["O", 0.1405, 0.0963, 0.2221], ["O", 0.9012, 0.062, 0.586], ["O", 0.4759, 0.2453, 0.5725], ["Al", 0.431, 0.1003, 0.5621], ["Al", 0.7062, 0.4903, 0.683], ["O", 0.1596, 0.308, 0.1357], ["Al", 0.5605, 0.9669, 0.4041], ["Ca", 0.5892, 0.8356, 0.0361], ["O", 0.5195, 0.0395, 0.0306], ["O", 0.2333, 0.7074, 0.4808], ["O", 0.889, 0.6633, 0.3349], ["O", 0.4597, 0.7475, 0.6714], ["Ca", 0.0057, 0.693, 0.0147], ["O", 0.4684, 0.5821, 0.4418], ["Ca", 0.0351, 0.4264, 0.9993], ["O", 0.5701, 0.7018, 0.1859], ["Ca", 0.3543, 0.0139, 0.2724], ["Al", 0.2179, 0.223, 0.2373], ["O", 0.6084, 0.7728, 0.8554], ["Ca", 0.558, 0.733, 0.5134], ["Ca", 0.6218, 0.1491, 0.9131], ["O", 0.9195, 0.8801, 0.7078], ["O", 0.9396, 0.4132, 0.8266], ["Ca", 0.5147, 0.9216, 0.7422], ["O", 0.7549, 0.8976, 0.1205], ["Al", 0.8867, 0.1567, 0.4729], ["Al", 0.3226, 0.5961, 0.4396], ["O", 0.363, 0.0548, 0.685], ["Al", 0.9281, 0.54, 0.2589], ["O", 0.4118, 0.6233, 0.8852], ["Al", 0.8894, 0.9109, 0.0552], ["O", 0.9128, 0.5462, 0.1105], ["O", 0.0578, 0.0726, 0.7531], ["O", 0.5486, 0.0702, 0.3017], ["O", 0.85, 0.4166, 0.2955], ["Ca", 0.2948, 0.7474, 0.9554], ["O", 0.683, 0.4926, 0.5388], ["O", 0.1415, 0.5008, 0.7492], ["Ca", 0.2252, 0.9793, 0.8068], ["O", 0.3843, 0.9002, 0.8784], ["O", 0.3654, 0.424, 0.7385], ["O", 0.3381, 0.0901, 0.4496], ["O", 0.9357, 0.2853, 0.0796], ["Ca", 0.7415, 0.0472, 0.2526], ["O", 0.7465, 0.1992, 0.4751], ["O", 0.4759, 0.2584, 0.8951], ["Al", 0.9769, 0.538, 0.7366], ["O", 0.1276, 0.8415, 0.9252], ["O", 0.391, 0.4422, 0.0671], ["Ca", 0.3528, 0.2372, 0.7559], ["O", 0.9887, 0.8552, 0.1486], ["Ca", 0.0981, 0.1631, 0.0218], ["O", 0.898, 0.8419, 0.9223], ["Ca", 0.2744, 0.4902, 0.899], ["O", 0.9037, 0.1002, 0.3322], ["Ca", 0.4845, 0.4659, 0.5928], ["Ca", 0.7543, 0.938, 0.572], ["O", 0.5636, 0.3576, 0.2787], ["O", 0.1276, 0.8569, 0.6944]]}, "run_times": ["r²SCAN and HSE06 on the channel's crystal in our DFT code (8 atoms): 8 s on 16 vCPUs (Intel Xeon).", "melt and quench of the insulator on the channel with PET-MAD, 10 runs (294 atoms): 1,070 to 1,887 s each on 16 vCPUs (AMD EPYC, Intel Xeon).", "r²SCAN relaxation of the stack in our DFT code, 10 runs (390 atoms): 226 to 689 s each on 16 vCPUs (AMD EPYC, Intel Xeon).", "melt, quench and vibrations of the glass with PET-MAD, on its energy's gradient, 6 runs (116 atoms): 3,372 to 3,442 s each on 4 vCPUs (Intel Xeon).", "r²SCAN relaxation of the glass in our DFT code, 6 runs (116 atoms): 75 to 754 s each on 16 vCPUs (AMD EPYC, Intel Xeon).", "levels of the glass in our DFT code, once with HSE06 and twice with dielectric-dependent PBE0, 6 runs (116 atoms): 292 to 798 s each on 16 vCPUs (AMD EPYC, Intel Xeon)."]}